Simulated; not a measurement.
{"formula": "RbSrCo2Br8", "space_group": "P-1", "property": "band gap", "method": {"name": "HSE06, without phonons or spin–orbit coupling", "program": "dft", "known_error": "In our tests on 44 magnetic insulators of 3d metals, HSE06 missed the measured gap, mostly an edge of absorption, by 0.7 eV on average, and was usually too wide."}, "notes": ["Whether the gap is direct is judged in the zone of the magnetic cell, which is twice as large as the crystal's primitive cell and folds its bands.", "HSE06 can hold up moments and open a false gap in a compound that is really a metal, as many with one d electron or a mixed valence are.", "The remaining notes are on the crystal's structure and ground state.", "A non-collinear magnetic order, of which none was calculated, may be lower.", "r²SCAN+U+rVV10 can choose the wrong magnetic order, or give one to a crystal that really has none.", "With a U, an order of the d orbitals can distort a crystal far more than it really does."], "values": {"band_gap_eV": 0.97, "gap_type": "indirect, but nearly direct", "least_direct_gap_eV": 0.99, "sizes_of_the_largest_moments_within_atomic_spheres_μB": {"Co": 2.63, "Br": 0.33}}, "structure": {"cell": {"a": 6.824, "b": 6.885, "c": 10.196, "alpha": 106.46, "beta": 91.78, "gamma": 118.79}, "sites": [["Rb", "1a", 0, 0, 0], ["Sr", "1f", 0.5, 0, 0.5], ["Co", "2i", 0.2294, 0.4906, 0.7561], ["Br", "2i", 0.1029, 0.5175, 0.333], ["Br", "2i", 0.2031, 0.1156, 0.6907], ["Br", "2i", 0.2565, 0.6135, 0.0062], ["Br", "2i", 0.4324, 0.2171, 0.2923]], "relaxed_in": "r²SCAN+U+rVV10 (U = 2.3 eV on Co)", "starting_structure": "a calculated one from the Alexandria database"}, "ground_state": {"method": "r²SCAN+U+rVV10", "program": "dft", "energy_above_hull_meV_per_atom": 106, "band_gap_eV": 0.33, "magnetic_order": "antiferromagnetic"}, "notes_on_the_results": {"notes": ["The remaining notes are on the crystal's structure and ground state.", "The crystal's relaxation began in space group R-3 with 12 atoms in the primitive cell, and didn't keep that symmetry."]}, "run_times": {"this_property": ["HSE06 single point with band energies, 2 runs (24 atoms, 12 k-points, bands at 6 k-points, spin-polarised): 95 s to 1.7 min each on 32 vCPUs (Intel Xeon).", "PBEsol+U single point, 2 runs (24 atoms, 6 k-points, spin-polarised): 21 to 26 s each on 4 vCPUs (Intel Xeon).", "PBEsol+U search for the lowest filling of the orbitals (24 atoms, 6 k-points, spin-polarised, light settings): 2.2 min on 4 vCPUs (Intel Xeon).", "Together these used 2.0 vCPU-hours."]}}